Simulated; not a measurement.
{"material": "amorphous Lu₀.₈Si₀.₂O₁.₆ on GaN", "family": "amorphous insulators on GaN and silicon carbide", "design": {"channel": "GaN", "host": "Lu", "guest": "Si", "share": 0.2, "nitrogen": 0}, "what": "one cell of amorphous Lu₀.₈Si₀.₂O₁.₆", "formula": "Lu32O64Si8", "method": "Quenched from the melt with the learned potential PET-MAD, which also gave the vibrations, and relaxed with its cell in r²SCAN (our DFT code). The gap with vibrations is from one snapshot, so its difference from the gap at rest is noisy. A gap is at Γ. It passes over one filled level for every 20 anions, and up to as many empty ones that are spread over fewer than ten atoms. The optical permittivity is from r²SCAN in VASP.", "check_against_measurements": {"summary": "Barriers for holes were compared with 18 photoemission values from three groups, mostly of simple oxides on GaN. A change of insulator within one group's values was 0.63 eV off, against 1.03 eV for predicting no change, but among the metal oxides alone it was hardly better than predicting no change. Barriers for electrons failed the same check (1.6 eV off, no better than no change), and oxynitrides, the interface's own dipole and the other properties are unchecked.", "properties": {"barrier for holes": {"bar": "missed, with an error in a change of 0.63 eV, where 0.5 was allowed and predicting no change gives 1.03", "least_change_taken_as_resolved": "0.65 eV"}}, "failed": {"barrier for electrons": "an error in a change of 1.63 eV, against a bar of 0.50 and 1.60 for predicting no change"}}, "known_limit": "Against 12 measured cases on GaN and SiC, ten of this method's conduction edges were within about 0.8 eV, as often high as low. MgO's was about 3 eV too low, and that of an oxide of Al and Ti 1.5 eV too high. So a change in the barrier for electrons between insulators was no better than predicting none.", "caveats": ["By our own rule, a cell is partly crystallised if its cations' strongest Bragg peak is over half a perfect crystal's. Glassy ones have 0.15 to 0.4 of it, and some lie between.", "The hybrid's gaps of these glasses can miss those of real films by about 2 eV either way. Silica's is 9.9 eV against a measured 8.9 (Afanas'ev and Stesmans, 2000), and MgO's barriers on GaN are 2.3 eV for holes and 0.1 for electrons, against a measured 1.2 and 2.8 (Supardan and colleagues, 2019)."], "quench_ps": 13.8, "partly_crystallised": false, "density_g_cm3": 7.819, "optical_permittivity_zz": 3.33, "gap_ev": {"r2scan": 3.953, "hse06": 5.155, "dielectric_dependent_pbe0": 6.366, "dielectric_dependent_pbe0_with_vibrations": 5.863}, "cations": {"Lu": {"anions_around": 6.156, "median_bond_angstrom": 2.234}, "Si": {"anions_around": 4.0, "median_bond_angstrom": 1.633}}, "largest_force_left_ev_angstrom": 0.022, "structure_from_learned_potential": {"lattice_angstrom": [[11.335, 0.0, 0.0], [0.0, 11.335, 0.0], [0.0, 0.0, 11.335]], "sites_fractional": [["O", 0.9262, 0.9688, 0.1385], ["Lu", 0.6772, 0.7498, 0.4428], ["Lu", 0.2688, 0.4238, 0.2996], ["O", 0.0029, 0.1009, 0.9368], ["Lu", 0.0634, 0.9235, 0.9969], ["O", 0.9049, 0.5284, 0.5325], ["O", 0.852, 0.8715, 0.3905], ["Lu", 0.8555, 0.5249, 0.2174], ["O", 0.4449, 0.372, 0.6038], ["O", 0.3805, 0.8821, 0.6687], ["Lu", 0.4765, 0.9599, 0.3522], ["O", 0.4934, 0.7439, 0.9029], ["O", 0.0179, 0.5966, 0.2718], ["O", 0.5626, 0.2198, 0.2355], ["Si", 0.2117, 0.5663, 0.5517], ["Lu", 0.849, 0.4855, 0.7094], ["O", 0.8511, 0.2046, 0.1173], ["O", 0.8335, 0.802, 0.6201], ["Lu", 0.4841, 0.276, 0.4378], ["O", 0.176, 0.4549, 0.4677], ["O", 0.6232, 0.1791, 0.6887], ["Lu", 0.9821, 0.9016, 0.6988], ["O", 0.9201, 0.0799, 0.6854], ["Si", 0.2094, 0.8793, 0.2829], ["O", 0.3417, 0.6282, 0.5215], ["O", 0.3603, 0.1551, 0.7688], ["O", 0.9343, 0.8774, 0.8713], ["O", 0.3189, 0.8421, 0.371], ["O", 0.4273, 0.0295, 0.1904], ["O", 0.676, 0.2853, 0.4549], ["Lu", 0.5427, 0.1237, 0.0683], ["Lu", 0.2344, 0.8269, 0.5629], ["Lu", 0.1339, 0.5745, 0.8607], ["O", 0.1197, 0.6732, 0.5323], ["O", 0.6451, 0.9604, 0.4631], ["O", 0.2819, 0.6026, 0.252], ["O", 0.2365, 0.9868, 0.9031], ["Lu", 0.8819, 0.7013, 0.9408], ["O", 0.6126, 0.7301, 0.6217], ["Lu", 0.5071, 0.5641, 0.6255], ["Si", 0.7857, 0.9466, 0.1151], ["O", 0.4695, 0.0003, 0.8952], ["O", 0.425, 0.0872, 0.5001], ["O", 0.9749, 0.3143, 0.9714], ["O", 0.7612, 0.8142, 0.0652], ["Lu", 0.7334, 0.4699, 0.4593], ["Lu", 0.4312, 0.6459, 0.3468], ["O", 0.908, 0.3136, 0.6361], ["Si", 0.3457, 0.0803, 0.8922], ["Lu", 0.7509, 0.2454, 0.2795], ["Lu", 0.5933, 0.3409, 0.7818], ["O", 0.0654, 0.7304, 0.9903], ["Lu", 0.0068, 0.0091, 0.3675], ["Lu", 0.2831, 0.1509, 0.1939], ["O", 0.5811, 0.5838, 0.4506], ["Lu", 0.009, 0.3552, 0.4797], ["O", 0.2212, 0.5199, 0.6854], ["O", 0.4494, 0.44, 0.3261], ["Lu", 0.5008, 0.0334, 0.6746], ["Si", 0.7573, 0.9774, 0.3784], ["O", 0.1573, 0.8074, 0.7362], ["O", 0.194, 0.0219, 0.3072], ["O", 0.347, 0.1674, 0.004], ["O", 0.0974, 0.192, 0.1267], ["Lu", 0.1751, 0.3381, 0.0189], ["Lu", 0.6311, 0.867, 0.9218], ["O", 0.6978, 0.0213, 0.0247], ["O", 0.0864, 0.8257, 0.3346], ["Lu", 0.7838, 0.3639, 0.007], ["O", 0.5461, 0.7898, 0.3234], ["O", 0.959, 0.5918, 0.807], ["Lu", 0.141, 0.6617, 0.1485], ["Lu", 0.2147, 0.1291, 0.4908], ["Si", 0.9757, 0.1893, 0.0467], ["Lu", 0.5143, 0.3969, 0.1431], ["Lu", 0.9642, 0.6904, 0.4221], ["Lu", 0.0135, 0.2213, 0.7731], ["O", 0.8275, 0.0982, 0.4085], ["O", 0.7023, 0.4083, 0.1876], ["O", 0.3181, 0.3386, 0.1427], ["O", 0.7902, 0.6313, 0.3533], ["Lu", 0.3187, 0.8265, 0.8351], ["O", 0.7308, 0.7283, 0.824], ["O", 0.7704, 0.3587, 0.8259], ["Lu", 0.2862, 0.3347, 0.7047], ["O", 0.7142, 0.9868, 0.2409], ["O", 0.8404, 0.5405, 0.0353], ["O", 0.0543, 0.1863, 0.4101], ["O", 0.1088, 0.9665, 0.5343], ["Lu", 0.7826, 0.1731, 0.5939], ["O", 0.2097, 0.8523, 0.144], ["O", 0.5892, 0.2949, 0.9832], ["O", 0.3062, 0.6426, 0.9004], ["O", 0.875, 0.3778, 0.3455], ["Si", 0.7131, 0.7963, 0.6992], ["O", 0.1391, 0.5097, 0.0423], ["O", 0.6558, 0.9234, 0.7391], ["Si", 0.446, 0.6072, 0.9225], ["O", 0.1505, 0.2389, 0.6288], ["O", 0.3034, 0.2418, 0.3636], ["O", 0.4801, 0.5535, 0.0481], ["O", 0.4855, 0.5147, 0.8158], ["O", 0.1641, 0.3574, 0.8401], ["O", 0.672, 0.4702, 0.6437]]}, "structure_after_r2scan": {"lattice_angstrom": [[11.211, 0.207, 0.124], [0.207, 11.39, 0.045], [0.124, 0.045, 11.393]], "sites_fractional": [["O", 0.9229, 0.9644, 0.1356], ["Lu", 0.6757, 0.7456, 0.4422], ["Lu", 0.2586, 0.4334, 0.294], ["O", 0.0011, 0.1034, 0.9367], ["Lu", 0.0602, 0.9229, 0.994], ["O", 0.9087, 0.5274, 0.5331], ["O", 0.851, 0.8655, 0.3913], ["Lu", 0.8624, 0.5189, 0.2207], ["O", 0.4447, 0.3743, 0.6022], ["O", 0.3839, 0.8839, 0.6654], ["Lu", 0.475, 0.9588, 0.3478], ["O", 0.4964, 0.7474, 0.905], ["O", 0.0294, 0.5802, 0.2776], ["O", 0.5628, 0.2222, 0.2354], ["Si", 0.2125, 0.5694, 0.5552], ["Lu", 0.8495, 0.4917, 0.7095], ["O", 0.8509, 0.2069, 0.1169], ["O", 0.8378, 0.799, 0.6207], ["Lu", 0.478, 0.2798, 0.4342], ["O", 0.181, 0.4575, 0.4749], ["O", 0.6235, 0.1785, 0.6902], ["Lu", 0.9806, 0.9002, 0.6998], ["O", 0.9206, 0.0826, 0.6882], ["Si", 0.2095, 0.8764, 0.2782], ["O", 0.3404, 0.6338, 0.5213], ["O", 0.355, 0.1535, 0.7644], ["O", 0.9297, 0.8793, 0.872], ["O", 0.3195, 0.8409, 0.3675], ["O", 0.4276, 0.0342, 0.1887], ["O", 0.6715, 0.2865, 0.4545], ["Lu", 0.5407, 0.1318, 0.0677], ["Lu", 0.239, 0.824, 0.5645], ["Lu", 0.1399, 0.5729, 0.8629], ["O", 0.1166, 0.6772, 0.5389], ["O", 0.6383, 0.9548, 0.4644], ["O", 0.2849, 0.6096, 0.2484], ["O", 0.2351, 0.9903, 0.9025], ["Lu", 0.882, 0.7, 0.942], ["O", 0.6174, 0.7222, 0.6234], ["Lu", 0.5027, 0.5612, 0.6274], ["Si", 0.7818, 0.9444, 0.1154], ["O", 0.4696, 0.0026, 0.8936], ["O", 0.4207, 0.0902, 0.496], ["O", 0.9798, 0.3174, 0.974], ["O", 0.7583, 0.8142, 0.0651], ["Lu", 0.7348, 0.4656, 0.4634], ["Lu", 0.4315, 0.6467, 0.3454], ["O", 0.901, 0.3152, 0.6294], ["Si", 0.3427, 0.0826, 0.8904], ["Lu", 0.75, 0.2451, 0.2801], ["Lu", 0.6008, 0.3406, 0.7857], ["O", 0.0653, 0.7292, 0.9883], ["Lu", 0.0048, 0.0038, 0.3738], ["Lu", 0.2789, 0.1544, 0.1985], ["O", 0.5807, 0.5813, 0.4516], ["Lu", 0.0137, 0.3535, 0.4809], ["O", 0.2301, 0.524, 0.6878], ["O", 0.4423, 0.4421, 0.3271], ["Lu", 0.5017, 0.0344, 0.6677], ["Si", 0.7529, 0.9722, 0.3794], ["O", 0.1598, 0.8111, 0.7382], ["O", 0.1905, 0.0187, 0.3041], ["O", 0.3397, 0.1725, 0.9993], ["O", 0.0989, 0.1913, 0.1256], ["Lu", 0.1821, 0.3341, 0.0147], ["Lu", 0.6305, 0.8714, 0.9203], ["O", 0.6948, 0.0231, 0.0267], ["O", 0.0868, 0.82, 0.3297], ["Lu", 0.786, 0.3695, 0.0086], ["O", 0.5479, 0.7877, 0.321], ["O", 0.9627, 0.5878, 0.8088], ["Lu", 0.1401, 0.6631, 0.1478], ["Lu", 0.2109, 0.1254, 0.4926], ["Si", 0.9783, 0.1916, 0.0468], ["Lu", 0.5138, 0.4018, 0.1457], ["Lu", 0.9667, 0.6859, 0.4225], ["Lu", 0.0007, 0.2255, 0.7743], ["O", 0.8203, 0.0917, 0.4087], ["O", 0.7036, 0.41, 0.1896], ["O", 0.3218, 0.3377, 0.1452], ["O", 0.7946, 0.6274, 0.3539], ["Lu", 0.3219, 0.8302, 0.8341], ["O", 0.7333, 0.726, 0.8237], ["O", 0.7827, 0.3533, 0.8262], ["Lu", 0.282, 0.3314, 0.6963], ["O", 0.7094, 0.9817, 0.2433], ["O", 0.8431, 0.5418, 0.0392], ["O", 0.046, 0.1796, 0.4151], ["O", 0.1084, 0.9625, 0.5335], ["Lu", 0.7829, 0.1747, 0.5906], ["O", 0.211, 0.8508, 0.1397], ["O", 0.59, 0.3011, 0.9844], ["O", 0.31, 0.647, 0.8985], ["O", 0.8768, 0.372, 0.3475], ["Si", 0.7139, 0.7913, 0.6979], ["O", 0.1498, 0.5076, 0.0455], ["O", 0.6537, 0.9197, 0.7347], ["Si", 0.4512, 0.6118, 0.9238], ["O", 0.1418, 0.2423, 0.6255], ["O", 0.2909, 0.2471, 0.3656], ["O", 0.4829, 0.5578, 0.0496], ["O", 0.4961, 0.5189, 0.819], ["O", 0.167, 0.363, 0.8378], ["O", 0.6724, 0.4666, 0.6469]]}, "run_times": ["r²SCAN and HSE06 on the channel's crystal in our DFT code (4 atoms): 11 s on 16 vCPUs (Intel Xeon).", "melt, quench and vibrations of the glass with PET-MAD, 6 runs (104 atoms): 1,004 to 2,505 s each on 4 vCPUs (AMD EPYC, Intel Xeon).", "r²SCAN relaxation of the glass in our DFT code, 6 runs (104 atoms): 158 to 762 s each on 16 vCPUs (AMD EPYC, Intel Xeon).", "levels of the glass in our DFT code, once with HSE06 and twice with dielectric-dependent PBE0, 6 runs (104 atoms): 435 to 1,070 s each on 16 vCPUs (AMD EPYC, Intel Xeon).", "melt and quench of the insulator on the channel with PET-MAD, 10 runs (281 atoms): 891 to 1,695 s each on 16 vCPUs (AMD EPYC, Intel Xeon).", "r²SCAN relaxation of the stack in our DFT code, 10 runs (371 atoms): 471 to 1,704 s each on 16 vCPUs (Intel Xeon)."]}